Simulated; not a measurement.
{"formula": "La14YAl", "space_group": "P4/mmm", "property": "Bader charges", "method": {"name": "r²SCAN, with Bader's analysis of the density", "program": "our DFT code", "known_error": "In our tests on over 100 crystals, our DFT code's and VASP's mean charges of an element differed by 0.01 e in the median, and by about 0.3 e at most, in perchlorates, where our DFT code's match a calculation with all the electrons."}, "notes": ["Sites are numbered by element in the order of the structure's list, and are given only where an element's atoms differ by 0.05 e or more.", "A Bader charge is not an oxidation state: in a salt it's usually smaller, and in an alloy it also counts how the atoms share the space.", "Our own script averages the atoms' charges, and gives any maximum of the density on a bond between two like atoms of a non-metal or metalloid to those atoms.", "Electrons between the atoms, as in an electride, count as an atom's unless the density has a maximum there."], "structure": {"cell": {"a": 7.34, "c": 10.379}, "sites": [["La", "1a", 0, 0, 0], ["La", "1c", 0.5, 0.5, 0], ["La", "2e", 0, 0.5, 0.5], ["La", "2f", 0, 0.5, 0], ["La", "8r", 0.2656, 0.2656, 0.2603], ["Y", "1b", 0, 0, 0.5], ["Al", "1d", 0.5, 0.5, 0.5]], "relaxed_in": "r²SCAN", "starting_structure": "a calculated one from the Alexandria database"}, "values": {"mean_charges_e": {"La": 0.08, "Y": 0.32, "Al": -1.48}, "charges_of_unlike_sites_e": {"La1": -0.05, "La2": 0.01, "La3": 0.02, "La4": 0.01, "La5": 0.14}, "mean_basin_volumes_Å3": {"La": 35.2, "Y": 30.8, "Al": 35.7}}, "ground_state": {"method": "r²SCAN", "program": "our DFT code", "energy_above_hull_meV_per_atom": 37, "magnetic_order": "none"}, "run_times": {"this_property": ["Our DFT code, r²SCAN single point with Bader charges (16 atoms, 392 k-points): 30 s on 16 vCPUs (Intel Xeon)."]}}